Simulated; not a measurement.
{"formula": "Ba3LaNp2O9", "space_group": "Cm", "property": "effective masses", "method": {"name": "r²SCAN without spin–orbit coupling or phonons, as the bare bands' conductivity masses, averaged over each edge's carriers at 300 K", "program": "The DFT code and BoltzTraP2 26.3.1"}, "notes": ["A carrier's mass is the harmonic mean over directions.", "The distance to the next band is the least at one k-point, among the states within 0.1 eV of the edge.", "The moments are held in their order, which a real crystal may have lost at 300 K. Another order, even of nearly the same energy, can halve or double a heavy mass.", "Values are capped at 50 mₑ. A heavier mass is only rough, and the interpolation's noise can make it far too light.", "In reality an actinide's 5f bands are much changed by spin–orbit coupling and by correlation, which are left out, so the figures for any edge that is made of them are only a rough guide.", "The remaining notes are on the crystal's structure and ground state.", "A partly filled 5f shell has several states in r²SCAN, and a calculation can end in one that is up to 0.1 eV per atom above the lowest, with another gap and another ranking of the magnetic orders. An order of the 5f electrons can distort a crystal far more here than it really does: in our tests it strained a cubic one by 3.5%.", "The ground state's moments on neptunium are the spins alone, without the orbital moments that spin–orbit coupling brings. The real moments on neptunium, and their order, may be quite different, or they may vanish.", "r²SCAN puts the filled 5f levels of neptunium too high and the empty ones too low, so the real gap may be much wider than r²SCAN's, as it was by 1.5 to 2 eV in our tests of three dioxides.", "With spin–orbit coupling a gap in r²SCAN is usually too narrow, so it needn't be nearer the real one than the gap without.", "r²SCAN can choose the wrong magnetic order, or give one to a crystal that really has none."], "caution": "Some of these results are doubtful; see the notes after them.", "values": {"electron_mass_mₑ": "over 50", "electron_masses_by_direction_mₑ": {"along b": 23, "at 25° from [10−1]": "over 50", "at 6° from [101]": "over 50"}, "electron_density_of_states_mass_mₑ": 17, "effective_density_of_conduction_states_at_300_K_per_cm3": 1.7e+21, "distance_to_the_next_conduction_band_of_its_spin_eV": 0.0, "hole_mass_mₑ": "over 50", "hole_masses_by_direction_mₑ": {"along b": "over 50", "at 25° from [10−1]": "over 50", "at 6° from [101]": "over 50"}, "hole_density_of_states_mass_mₑ": 19, "effective_density_of_valence_states_at_300_K_per_cm3": 2.1e+21, "distance_to_the_next_valence_band_of_its_spin_eV": 0.06}, "structure": {"cell": {"a": 10.878, "b": 6.265, "c": 7.729, "beta": 90.58}, "sites": [["Ba", "2a", 0, 0, 0], ["Ba", "2a", 0.3178, 0, 0.3403], ["Ba", "2a", 0.6528, 0, 0.6741], ["La", "2a", 0.9995, 0, 0.504], ["Np", "2a", 0.3314, 0, 0.8479], ["Np", "2a", 0.6642, 0, 0.1692], ["O", "2a", 0.204, 0, 0.6546], ["O", "2a", 0.4625, 0, 0.0512], ["O", "2a", 0.8517, 0, 0.2822], ["O", "4b", 0.1149, 0.2571, 0.3561], ["O", "4b", 0.2186, 0.2446, 0.9774], ["O", "4b", 0.4418, 0.2377, 0.7153]], "relaxed_in": "r²SCAN", "starting_structure": "a calculated one from the Alexandria database"}, "ground_state": {"method": "r²SCAN", "program": "dft", "energy_above_hull_meV_per_atom": 34, "magnetic_order": "antiferromagnetic"}, "notes_on_the_results": {"notes": ["Electrons: 23.3 mₑ along b, 230 at 25° from [10−1] and 510 at 6° from [101], with a harmonic mean of 61. Their density-of-states mass, with all bands and valleys, is 16.7 mₑ. At the edge's own wavevector, the next band of its spin lies 0.08 eV higher. Among the states within 0.1 eV of the edge, that vertical distance falls to zero.", "Holes: 69 mₑ along b, 360 at 25° from [10−1] and 1300 at 6° from [101], with a harmonic mean of 170. Their density-of-states mass, with all bands and valleys, is 19.3 mₑ. At the edge's own wavevector, the next band of its spin lies 0.07 eV lower. Among the states within 0.1 eV of the edge, that vertical distance falls to about 0.06 eV.", "The gap of these bands, 0.94 eV, is well under HSE06's, 2.76, so their edges may be other states than the real ones, or have other shapes.", "The magnetic cell is twice as large as the crystal's primitive cell. That folds the bands, so the next band can be the same one, brought from another wavevector.", "The remaining notes are on the crystal's structure and ground state.", "The crystal's relaxation began in space group P-3m1 with 15 atoms in the primitive cell, and didn't keep that symmetry."], "on_the_method": {"known_error": "We have no test on magnets or on bands as narrow as its electrons' and holes', whose masses depend strongly on the functional, and whose real carriers often hop as small polarons."}}, "run_times": {"this_property": ["r²SCAN single point with band energies, 4 runs (30 atoms, 72 k-points, spin-polarised): from 4.3 min (bands at 35 k-points) to 15 min (bands at 320 k-points) on 16 vCPUs (Intel Xeon), summing to 38 min.", "BoltzTraP2, band interpolation and Boltzmann transport (30 atoms, 18 bands, 35 irreducible k-points): 4 s on 4 vCPUs (AMD EPYC).", "Together these used 10 vCPU-hours."]}}